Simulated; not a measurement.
{"formula": "BaSr5Zn4", "space_group": "P4/mmm", "property": "plasma frequency and Fermi velocity", "method": {"name": "r²SCAN", "program": "The DFT code and BoltzTraP2 26.3.1", "known_error": "In our tests on 28 metals, its plasma frequencies missed the measured ones by 13% in the median and were mostly too high, most of all in the magnets Fe and FeSn, at 1.7 and 2.6 times the measured."}, "notes": ["BoltzTraP2 interpolated the bands from 1056 irreducible k-points. The sums over the Fermi surface are at 300 K, without spin–orbit coupling. The plasma frequency is Drude's, unscreened. All electrons are taken to have one mean free path λ, which isn't calculated. Correlations that make electrons heavier are left out.", "These are the figures of the magnetic order that is given, and can change much with that order."], "caution": "The crystal's structure or ground state is in some doubt; see the notes after the results.", "values": {"plasma_frequency_eV": 3.48, "rms_fermi_velocity_1e5_m_per_s": 4.62, "resistivity_times_mean_free_path_1e-16_ohm_m2": 20.6, "lowest_plasma_frequency_eV": 2.17, "highest_plasma_frequency_eV": 3.97, "resistivity_times_mean_free_path_along_best_axis_1e-16_ohm_m2": 16.0, "resistivity_times_mean_free_path_along_worst_axis_1e-16_ohm_m2": 48.4, "spin_polarisation_of_current_percent": 6}, "structure": {"cell": {"a": 3.942, "c": 22.458}, "sites": [["Ba", "1a", 0, 0, 0], ["Sr", "1d", 0.5, 0.5, 0.5], ["Sr", "2h", 0.5, 0.5, 0.1596], ["Sr", "2h", 0.5, 0.5, 0.3288], ["Zn", "2g", 0, 0, 0.2414], ["Zn", "2g", 0, 0, 0.4153]], "relaxed_in": "r²SCAN", "starting_structure": "a calculated one from the Alexandria database"}, "ground_state": {"method": "r²SCAN", "program": "dft", "energy_above_hull_meV_per_atom": 38, "magnetic_order": "ferromagnetic", "kind_of_order_is_decided_in_this_method": false}, "notes_on_the_results": {"notes": ["The plasma frequency is 3.97 eV in the ab plane and 2.17 along c, with a root mean square of 3.48.", "The resistivity times λ is 16.0 × 10⁻¹⁶ Ω m² in the ab plane and 48.4 along c, with a harmonic mean of 20.6.", "The mean plasma frequency is 2.53 eV for the majority spin and 2.39 eV for the minority spin, which add in squares. In these sums the two spins have 0.40 and 0.35 states per eV and atom, with root-mean-square velocities of 4.61 and 4.64 × 10⁵ m/s. With one relaxation time, the current's spin polarisation is 6%, in favour of the majority spin.", "The remaining notes are on the crystal's structure and ground state.", "The magnetic order is undecided, since the lowest states are too close to rank with confidence. DFT often gives a metal weak moments that the real one lacks, so this one's may not be real."]}, "run_times": {"this_property": ["r²SCAN single point with band energies, 9 runs (10 atoms, 324 k-points, spin-polarised): from 38 s (bands at 77 k-points) to 98 s (bands at 1,056 k-points) on 16 vCPUs (AMD EPYC), summing to 9.2 min.", "BoltzTraP2, band interpolation and Boltzmann transport, 5 runs (10 atoms, 20 bands): from 6 s (44 irreducible k-points) to 14 s (1,056 irreducible k-points) on 4 vCPUs (AMD EPYC), summing to 46 s.", "Together these used 2.5 vCPU-hours."]}}